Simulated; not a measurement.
{"formula": "Ag5Mn2Cl12", "space_group": "C2/m", "property": "electric field gradients and quadrupole couplings", "method": {"name": "r²SCAN+U (U = 1.7 eV on Mn)", "program": "dft", "known_error": "In our tests on 74 crystals, none a known magnet or with a U, 83 quadrupole couplings lay typically 10% from the measured ones, but small ones can be far off, and in four salts with nearly degenerate d orbitals Fe's Mössbauer splittings were mostly 1.6 to 3 times too large."}, "notes": ["The gradients are for atoms at rest. Vzz is the tensor's principal value of largest size. A coupling is the size of eQVzz/h, for the isotope's tabulated quadrupole moment Q (Stone, IAEA, INDC(NDS)-0833, 2021). A site's number counts its element's sites in the structure's order.", "The gradients are those of the magnetic state, whose order, uneven filling of the orbitals or slight distortion can give a site a gradient or an asymmetry that the structure's symmetry forbids. Where it makes a site's atoms differ, the largest is given. An NQR line leaves out the hyperfine field of that order, which would split it.", "The remaining notes are on the crystal's structure and ground state.", "r²SCAN+U can choose the wrong magnetic order, or give one to a crystal that really has none."], "caution": "Some of these results are doubtful; see the notes after them.", "values": {"sites": {"Ag1": {"Vzz_1e21_V_per_m2": 1.91, "asymmetry": 0.0}, "Ag2": {"Vzz_1e21_V_per_m2": 4.06, "asymmetry": 0.61}, "Ag3": {"Vzz_1e21_V_per_m2": -1.54, "asymmetry": 0.31}, "Mn": {"Vzz_1e21_V_per_m2": 2.75, "asymmetry": 0.06, "isotope": "55Mn", "quadrupole_coupling_size_MHz": 22.0, "highest_NQR_line_MHz": 6.59}, "Cl1": {"Vzz_1e21_V_per_m2": -8.19, "asymmetry": 0.54, "Vzz_axis": "at 83° to its shortest bond (to Mn)", "isotope": "35Cl", "quadrupole_coupling_size_MHz": 16.2, "highest_NQR_line_MHz": 8.48}, "Cl2": {"Vzz_1e21_V_per_m2": -4.68, "asymmetry": 0.31, "Vzz_axis": "at 77° to its shortest bond (to Mn)", "isotope": "35Cl", "quadrupole_coupling_size_MHz": 9.24, "highest_NQR_line_MHz": 4.69}, "Cl3": {"Vzz_1e21_V_per_m2": -15.3, "asymmetry": 0.99, "isotope": "35Cl", "quadrupole_coupling_size_MHz": 30.2, "highest_NQR_line_MHz": 17.4}, "Cl4": {"Vzz_1e21_V_per_m2": -13.0, "asymmetry": 0.49, "Vzz_axis": "at 83° to its shortest bond (to Ag)", "isotope": "35Cl", "quadrupole_coupling_size_MHz": 25.6, "highest_NQR_line_MHz": 13.3}}}, "structure": {"cell": {"a": 14.008, "b": 7.178, "c": 9.12, "beta": 101}, "sites": [["Ag", "2a", 0, 0, 0], ["Ag", "4i", 0.285, 0, 0.7812], ["Ag", "4i", 0.3482, 0, 0.1629], ["Mn", "4h", 0, 0.2417, 0.5], ["Cl", "4i", 0.0458, 0, 0.3325], ["Cl", "4i", 0.4544, 0, 0.6616], ["Cl", "8j", 0.1291, 0.256, 0.0245], ["Cl", "8j", 0.1761, 0.2577, 0.6508]], "relaxed_in": "r²SCAN+U (U = 1.7 eV on Mn)", "starting_structure": "a calculated one from the Alexandria database"}, "ground_state": {"method": "r²SCAN+U", "program": "dft", "energy_above_hull_meV_per_atom": 28, "magnetic_order": "ferrimagnetic"}, "notes_on_the_results": {"notes": ["By Löwdin's projections, Cl1's p orbital along the axis of Vzz holds 1.95 electrons, and the two across it 1.84 each on average; Cl3's p orbital along the axis of Vzz holds 1.97 electrons, and the two across it 1.76 each on average; Cl4's p orbital along the axis of Vzz holds 1.96 electrons, and the two across it 1.78 each on average. These counts move charge from anions to cations, so they compare only between sites with like neighbours, and to about 0.03 electron. In our tests such counts followed large changes of a gradient, but not always those of about 10%.", "At Ag1, Ag2, Ag3 and Mn, a coarser mesh of k-points may change the gradient by up to a quarter, or by 0.04 × 10²¹ V/m² where it is small.", "Where the asymmetry is near 1, Vzz's sign and axis say little.", "The remaining notes are on the crystal's structure and ground state.", "The crystal's relaxation moved far from the starting structure.", "The electrons with a U may settle in several states, and this is the lowest that a search found in this cell.", "The crystal comes out as a metal with its U, which suits insulators: a U favours moments, and an order of charges or orbitals that would open a gap can be missed."]}, "run_times": {"this_property": ["r²SCAN+U single point with electric field gradients, 2 runs (19 atoms, spin-polarised): 59 s (240 k-points) and 4.6 min (480 k-points) on 16 vCPUs.", "r²SCAN+U single point (19 atoms, 240 k-points, spin-polarised): 3.1 min on 16 vCPUs (Intel Xeon).", "Together these used 2.3 vCPU-hours."]}}